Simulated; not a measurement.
{"title": "Dissociative adsorption, on bare Ni(111): Ti(NMe₂)₄ dissociates at its bond to NMe₂", "sort": "dissociative adsorption", "process": "Steps of this sort occur in chemical vapour and atomic layer deposition. These molecules and this surface are one of many combinations that were calculated for comparison, and need not be a working process.", "equation": "Ti(NMe₂)₄ → Ti(NMe₂)₃* + NMe₂*", "notation": "A star marks what is bound to the surface. NMe₂ is dimethylamido.", "surface": "bare Ni(111)", "molecules": ["Ti(NMe₂)₄, tetrakis(dimethylamido)titanium (TDMAT)"], "series": [{"series": "on several surfaces: Ti(NMe₂)₄ dissociates at its bond to NMe₂", "what_changes": "the surface", "here": "bare Ni(111)"}, {"series": "on bare Ni(111): TiL₄ dissociates at its bond to L", "what_changes": "the ligand L", "here": "NMe₂"}], "method": {"slab": "The slab was cut from the bulk crystal, with 4 atomic layers. The lowest 2 are held at the bulk's places. The cell has r²SCAN+rVV10's own lattice constants. For this record DFT relaxed all but the 32 held atoms of the slab's 64 (Ni₆₄), in a periodic cell of 9.80 by 9.80 Å at 120° (0.83 nm²) that is 25 Å high.", "dft": "Plane-wave PAW DFT in our DFT code, with a cutoff of 510 eV (around which the plane waves fade out), a 3×3 mesh of k-points shifted from Γ by 0.5 and 0.5 of a step, Gaussian smearing of 0.2 eV and a dipole correction. Each gas is one molecule in a box, at the same cutoff. Structures were converged on r²SCAN+rVV10's own forces, to 0.03 eV/Å unless a doubt says otherwise, by our optimiser, in which a learned potential only chooses the next point. Each energy is then a single point with a search for lower electronic states, magnetic ones included. That search keeps the metal's magnetic order.", "search": "Paths were searched with the potential PET-MAD (PET-MAD-S 1.6, learned from r²SCAN without spin), with D3(BJ) added. From 6 choices of reacting atoms it relaxed 224 poses with the bonds half made, tried to climb from 38 of them to saddles, and drove the bonds from 20 other starts, and found 14 paths, repeats included. The choices were of these sorts: over one Ni atom; with the molecule's Ti brought to a Ni atom bonded to nine Ni, and its N to a Ni atom bonded to nine Ni; with only the ligand brought to a Ni atom bonded to nine Ni. A second learned potential made 191 further searches for saddles and relaxed 200 poses of the adsorbed gas. The path that is given began as the second potential's proposal. 7 of the lowest paths were then tried in DFT. The record gives one that runs downhill from the gas if there is one, and otherwise the lowest, preferring those without side reactions. Each saddle has a negative curvature in DFT, and was followed down on both sides. A lower path, or another reaction altogether, may exist. Any barrier between the gas and the path's start wasn't searched for in DFT.", "zero_point_terms": "They are harmonic, from the vibrations of 15 atoms at and around the reacting bonds, with all the others held. Each is for r²SCAN+rVV10's own states, and needn't suit a method whose value is between others. None is given for a value whose free molecule isn't wholly among those atoms."}, "known_errors": ["This sort of step missed our check against measurements. Against 10 barriers from the gas to the dissociation of H₂, CH₄ and NH₃ on elemental metals, derived from experiments, r²SCAN+rVV10 was off by 0.34 eV on average (55% of their mean size), and too low in 9. Of 24 differences over 0.3 eV between those cases, r²SCAN+rVV10 had the right sign in 24, and was off by 0.26 eV (35%) on average. Most of the references are for a rigid face, where ours relaxes. That of H₂ on Ru is on the way in from the gas, where ours is a later saddle. No precursor was checked.", "In 97 random steps of this kind, searched with one potential, a second search with twice the tries found a path more than 0.1 eV lower, or one with no barrier, in 16, where barriers averaged 0.9 eV. Three slower ones hadn't ended, and neither search can find a mechanism that wasn't among its routes.", "On our structures, mostly of non-metals, VASP's single points repeated 133 of r²SCAN+rVV10's barriers to 0.008 eV on average (1% of their mean size), and 159 reaction energies to 0.012 eV (1%). A finer k-mesh moved such values by under 0.01 eV on average (under 1%), and by 0.17 eV at most.", "Energies are electronic ones, extrapolated to no smearing, with no zero-point, thermal or entropy terms and no spin–orbit coupling. They hold for this slab and coverage, and the slab's size wasn't varied for this case."], "doubts": ["Some of these results are doubtful; see the notes after them."], "reacting_bonds": {"site_and_mechanism": "with the molecule's Ti brought to a Ni atom bonded to nine Ni, and its N to a Ni atom bonded to nine Ni", "bonds_to_break": ["Ti65–N76"], "pairs_that_the_search_drew_together": ["Ti65–Ni51", "N76–Ni52"]}, "outcome": "One saddle was found on the path.", "values": [{"quantity": "barrier", "definition": "The energy of the saddle less that of the adsorbed complex. The path itself starts 0.11 eV above the latter, and no barrier between those two was calculated.", "eV": {"r²SCAN+rVV10": 0.6, "rev-vdW-DF2": 0.49, "RPBE": 0.43}, "agreement": "The slab's 2 methods with dispersion span 0.11 eV, or 18% of r²SCAN+rVV10's value.", "zero_point_term_to_add_eV": {"r²SCAN+rVV10": -0.03}}, {"quantity": "saddle's energy from the gas", "definition": "The energy of the saddle less that of the reactants apart. It's negative where the saddle lies below the gas's level.", "eV": {"r²SCAN+rVV10": -1.87, "rev-vdW-DF2": -1.46, "RPBE": 1.82}}, {"quantity": "reverse barrier", "definition": "The energy of the saddle less that of the path's end.", "eV": {"r²SCAN+rVV10": 0.56, "rev-vdW-DF2": 0.44, "RPBE": 0.36}, "agreement": "The slab's 2 methods with dispersion span 0.12 eV, or 21% of r²SCAN+rVV10's value.", "zero_point_term_to_add_eV": {"r²SCAN+rVV10": -0.03}}, {"quantity": "largest rise", "definition": "Each method's own largest rise from one state to a later one, between the reactants and the products, among the states that it calculated. In r²SCAN+rVV10 it's from the adsorbed complex to the saddle.", "eV": {"r²SCAN+rVV10": 0.6, "rev-vdW-DF2": 0.49, "RPBE": 1.82}, "agreement": "The slab's 2 methods with dispersion span 0.11 eV, or 18% of r²SCAN+rVV10's value.", "zero_point_term_to_add_eV": {"r²SCAN+rVV10": -0.03}}, {"quantity": "adsorption energy", "definition": "The energy of the adsorbed complex less that of the reactants apart. It's negative where the gas binds, before it reacts. Only places near the reacting sites were searched.", "eV": {"r²SCAN+rVV10": -2.46, "rev-vdW-DF2": -1.94, "RPBE": 1.39}}, {"quantity": "reaction energy", "definition": "The energy of the path's end less that of the reactants apart. It's negative where the step releases energy. The product is the minimum in which this path ends, and may not be the lowest.", "eV": {"r²SCAN+rVV10": -2.43, "rev-vdW-DF2": -1.9, "RPBE": 1.45}}, {"quantity": "reaction energy to the lowest product found", "definition": "The same equation's energy, to the lowest product of a separate search over sites and conformers, which a learned potential proposed and DFT relaxed. No path to that product was calculated. This case's series take this value. Its route or site, before it relaxed: with only the ligand brought to a Ni atom bonded to nine Ni. In it Ti65 is bonded to N94, N85, N76, Ni54, Ni58 and Ni59; N67 is bonded to C66, C68, Ni51 and Ni56.", "eV": {"r²SCAN+rVV10": -2.49, "rev-vdW-DF2": -2.03, "RPBE": 1.22}}], "rate_constants": {"about": "log₁₀ of rates in s⁻¹ over one saddle at one site, by harmonic transition-state theory. Each takes its method's energies, and r²SCAN+rVV10's quantum vibrations of the atoms that the zero-point terms cover, with those under 50 cm⁻¹ raised to that. The spread is that of the methods with dispersion. It isn't the whole error, since tunnelling, other paths, anharmonic motion and the other atoms' entropy are left out. None is given where a barrier is too low for the theory, or from a molecule that the method binds by under 3kT. They haven't been checked against measurements, and aren't rates of growth or etching.", "tables": [{"of": "From the adsorbed complex over the saddle. The molecule can desorb instead, so this doesn't rank gases by how readily they react.", "rates": [{"celsius": 100, "log10_per_second": {"r²SCAN+rVV10": 5.1, "rev-vdW-DF2": 6.6, "RPBE": null}, "spread_in_decades": 1.5}, {"celsius": 200, "log10_per_second": {"r²SCAN+rVV10": 6.8, "rev-vdW-DF2": 8.0, "RPBE": null}, "spread_in_decades": 1.2}, {"celsius": 300, "log10_per_second": {"r²SCAN+rVV10": 7.9, "rev-vdW-DF2": 8.9, "RPBE": null}, "spread_in_decades": 1.0}, {"celsius": 400, "log10_per_second": {"r²SCAN+rVV10": 8.7, "rev-vdW-DF2": 9.5, "RPBE": null}, "spread_in_decades": 0.8}]}, {"of": "Backwards from the path's end over the saddle.", "rates": [{"celsius": 100, "log10_per_second": {"r²SCAN+rVV10": 5.7, "rev-vdW-DF2": 7.4, "RPBE": 8.4}, "spread_in_decades": 1.7}, {"celsius": 200, "log10_per_second": {"r²SCAN+rVV10": 7.3, "rev-vdW-DF2": 8.6, "RPBE": 9.4}, "spread_in_decades": 1.3}, {"celsius": 300, "log10_per_second": {"r²SCAN+rVV10": 8.3, "rev-vdW-DF2": 9.4, "RPBE": 10.1}, "spread_in_decades": 1.1}, {"celsius": 400, "log10_per_second": {"r²SCAN+rVV10": 9.1, "rev-vdW-DF2": 10.0, "RPBE": 10.6}, "spread_in_decades": 0.9}]}]}, "states": {"about": "All of these are r²SCAN+rVV10's, unless a key names another method. An atom's number is its place in the cell, and a bonded neighbour is any atom within about 1.3 times the sum of the covalent radii, which at a saddle can be a mere contact. Energies count from the surface before the step, with any arriving gas far away. An imaginary wavenumber is from DFT's curvature along a direction that the optimiser's model gave, so its size is a lower limit. Atoms' moments are Hirshfeld's. Where a molecule has no bound empty level, its LUMO is a state of its box. A d band's centre is taken from 10 eV below the Fermi level to 5 eV above. The dipole is the whole cell's, and is positive where its positive end is on top.", "in_order": [{"state": "the surface before the step", "is": "a minimum", "bonded_neighbours_Å": {"Ni51": "9 Ni at 2.44 to 2.45", "Ni52": "9 Ni at 2.44 to 2.45"}, "bader_charges_e": {"Ni51": -0.03, "Ni52": -0.03}, "moments_muB": {"cell": 50.64, "Ni51": 0.81, "Ni52": 0.81}, "work_function_eV": 4.99, "d_band_centres_from_the_fermi_level_eV": {"Ni51": -1.93, "Ni52": -1.93}, "cell's_moment_by_method_muB": {"r²SCAN+rVV10": 50.6, "rev-vdW-DF2": 41.1, "RPBE": 41.9}, "dipole_e_Å": 0.0}, {"state": "the arriving gas", "is": "a molecule of TiC₈H₂₄N₄", "lengths_Å": {"Ti65–N76": 1.91}, "bonded_neighbours_Å": {"Ti65": "N76 1.91, N94 1.91, N85 1.91, N67 1.91", "N76": "C75 1.44, C77 1.45, Ti65 1.91"}, "bader_charges_e": {"Ti65": 2.07, "N76": -1.22}, "homo_lumo_gap_eV": {"r²SCAN+rVV10": 3.47}}, {"state": "the adsorbed complex", "is": "a minimum off the path, the lowest that was found with the gas whole, which may lie at another site", "energy_eV": -2.46, "lengths_Å": {"Ti65–N76": 2.01, "Ti65–Ni51": 2.66, "Ti65–Ni52": 2.68}, "bonded_neighbours_Å": {"Ni51": "N67 2.09, 9 Ni at 2.46 to 2.65, Ti65 2.66", "Ni52": "N76 2.05, 9 Ni at 2.45 to 2.65, Ti65 2.68", "Ti65": "N94 1.97, N67 2.00, N76 2.01, N85 2.01, Ni51 2.66, Ni52 2.68, Ni63 2.69", "N76": "C75 1.46, C77 1.47, Ti65 2.01, Ni52 2.05"}, "bader_charges_e": {"Ni51": 0.06, "Ni52": 0.07, "Ti65": 1.97, "N76": -1.16, "sum over the atoms from the gas": -0.09}, "moments_muB": {"cell": 49.45, "Ni51": 0.69, "Ni52": 0.69, "Ti65": -0.1, "N76": 0.02}, "work_function_eV": 3.01, "dipole_e_Å": 0.91, "other_bonds_since_the_reactants": "Ni51–N67, Ni52–Ti65, Ni63–Ti65 and Ni63–N85 formed"}, {"state": "the path's start", "is": "a minimum", "energy_eV": -2.35, "lengths_Å": {"Ti65–N76": 2.21, "Ti65–Ni51": 2.71, "N76–Ni52": 1.96}, "other_bonds_since_the_reactants": "Ni52–Ti65, Ni62–Ti65, Ni62–N94 and Ni63–Ti65 formed"}, {"state": "the saddle", "is": "a saddle", "energy_eV": -1.87, "lengths_Å": {"Ti65–N76": 2.95, "Ti65–Ni51": 2.56, "N76–Ni52": 1.89}, "imaginary_wavenumber_per_cm": 230, "bonded_neighbours_Å": {"Ni51": "9 Ni at 2.42 to 2.47, Ti65 2.56", "Ni52": "N76 1.89, 9 Ni at 2.43 to 2.64, Ti65 3.04", "Ti65": "N67 1.92, N85 1.93, N94 2.07, Ni51 2.56, Ni63 2.71, Ni62 2.87, Ni52 3.04", "N76": "C77 1.45, C75 1.45, Ni52 1.89"}, "bader_charges_e": {"Ni51": -0.28, "Ni52": 0.19, "Ti65": 1.92, "N76": -1.09, "sum over the atoms from the gas": -0.02}, "moments_muB": {"cell": 49.29, "Ni51": 0.53, "Ni52": 0.75, "Ti65": -0.15, "N76": 0.14}, "work_function_eV": 3.24, "dipole_e_Å": 0.8, "other_bonds_since_the_reactants": "Ni62–Ti65, Ni62–N94 and Ni63–Ti65 formed"}, {"state": "the path's end", "is": "a minimum", "energy_eV": -2.43, "lengths_Å": {"Ti65–N76": 3.8, "Ti65–Ni51": 2.48, "N76–Ni52": 1.99}, "bonded_neighbours_Å": {"Ni51": "9 Ni at 2.43 to 2.48, Ti65 2.48", "Ni52": "N76 1.99, 9 Ni at 2.43 to 2.64", "Ti65": "N67 1.92, N85 1.94, N94 2.03, Ni51 2.48, Ni62 2.74, Ni63 2.76", "N76": "C77 1.46, C75 1.46, Ni53 1.95, Ni52 1.99"}, "bader_charges_e": {"Ni51": -0.33, "Ni52": 0.17, "Ti65": 1.89, "N76": -1.07, "sum over the atoms from the gas": -0.08}, "moments_muB": {"cell": 48.95, "Ni51": 0.49, "Ni52": 0.74, "Ti65": -0.17, "N76": 0.08}, "work_function_eV": 3.18, "dipole_e_Å": 0.83, "other_bonds_since_the_reactants": "Ni53–N76, Ni62–Ti65, Ni62–N94 and Ni63–Ti65 formed"}]}, "structures": {"about": "Positions in Å of the reacting groups and the atoms that hold them, with the vacuum along +z. The slab is periodic in its plane, so two bonded atoms may be printed a cell apart. The minima and saddles are r²SCAN+rVV10's.", "the path's start": "Ni51 2.46 1.42 11.97; Ni52 1.22 3.51 12.21; Ni53 2.45 5.66 11.96; Ni62 1.24 -0.69 12.20; Ni63 0.00 1.41 11.97; Ti65 1.23 1.40 14.39; C66 -0.23 0.75 16.84; N67 -0.34 1.33 15.51; C68 -1.72 1.64 15.23; H69 -0.41 1.50 17.62; H70 -0.97 -0.04 16.97; H71 0.76 0.31 17.01; H72 -2.35 0.73 15.28; H73 -1.84 2.05 14.22; H74 -2.13 2.36 15.95; C75 2.40 4.31 14.66; N76 1.22 3.60 14.17; C77 0.06 4.31 14.71; H78 2.38 4.39 15.76; H79 3.32 3.80 14.36; H80 2.43 5.34 14.27; H81 -0.88 3.90 14.33; H82 0.09 5.38 14.44; H83 0.04 4.24 15.81; C84 2.68 2.01 16.85; N85 2.79 1.46 15.52; C86 4.18 1.16 15.23; H87 1.69 2.44 17.03; H88 3.42 2.81 17.00; H89 2.87 1.25 17.62; H90 4.30 0.75 14.22; H91 4.80 2.07 15.29; H92 4.59 0.43 15.95; C93 0.06 -1.52 14.63; N94 1.25 -0.80 14.16; C95 2.40 -1.52 14.69; H96 -0.86 -1.01 14.34; H97 0.04 -2.55 14.22; H98 0.08 -1.62 15.73; H99 2.38 -2.58 14.40; H100 3.34 -1.10 14.33; H101 2.41 -1.47 15.79", "the saddle": "Ni51 2.47 1.42 11.98; Ni52 1.25 3.52 12.23; Ni53 2.45 5.65 11.99; Ni62 1.25 -0.70 12.22; Ni63 0.01 1.42 11.97; Ti65 1.39 1.28 14.29; C66 -0.22 0.93 16.62; N67 -0.19 1.60 15.33; C68 -1.47 2.21 15.08; H69 -0.35 1.65 17.44; H70 -1.06 0.22 16.67; H71 0.70 0.37 16.81; H72 -2.26 1.45 14.99; H73 -1.47 2.77 14.14; H74 -1.76 2.90 15.90; C75 2.70 4.51 14.68; N76 1.46 4.21 13.98; C77 0.39 4.86 14.71; H78 2.61 4.25 15.74; H79 3.55 3.97 14.25; H80 2.91 5.59 14.63; H81 -0.57 4.74 14.19; H82 0.58 5.95 14.81; H83 0.30 4.44 15.72; C84 2.76 2.00 16.86; N85 2.88 1.55 15.49; C86 4.27 1.29 15.19; H87 1.78 2.41 17.07; H88 3.51 2.78 17.07; H89 2.95 1.18 17.57; H90 4.40 0.90 14.18; H91 4.87 2.22 15.26; H92 4.71 0.56 15.89; C93 0.17 -1.50 14.73; N94 1.34 -0.79 14.23; C95 2.52 -1.48 14.74; H96 -0.75 -0.99 14.45; H97 0.15 -2.52 14.30; H98 0.21 -1.61 15.82; H99 2.48 -2.55 14.47; H100 3.44 -1.07 14.34; H101 2.56 -1.41 15.84", "the path's end": "Ni51 2.45 1.42 12.00; Ni52 1.26 3.53 12.23; Ni53 2.45 5.65 12.08; Ni62 1.24 -0.73 12.20; Ni63 0.02 1.42 11.98; Ti65 1.52 1.04 14.27; C66 -0.19 0.94 16.49; N67 0.01 1.69 15.26; C68 -1.09 2.59 15.05; H69 -0.25 1.61 17.35; H70 -1.13 0.36 16.45; H71 0.62 0.23 16.67; H72 -2.03 2.05 14.85; H73 -0.90 3.24 14.19; H74 -1.25 3.23 15.93; C75 2.75 4.36 14.70; N76 1.78 4.78 13.69; C77 0.74 5.49 14.43; H78 2.26 3.69 15.41; H79 3.60 3.83 14.25; H80 3.12 5.23 15.26; H81 -0.16 5.70 13.81; H82 1.11 6.46 14.81; H83 0.38 4.90 15.28; C84 2.95 1.77 16.83; N85 3.01 1.25 15.48; C86 4.39 0.95 15.17; H87 1.95 2.12 17.09; H88 3.64 2.63 16.95; H89 3.25 1.02 17.57; H90 4.49 0.51 14.17; H91 5.01 1.86 15.17; H92 4.83 0.25 15.90; C93 0.07 -1.62 14.68; N94 1.29 -0.98 14.22; C95 2.42 -1.75 14.74; H96 -0.82 -1.05 14.40; H97 -0.01 -2.62 14.22; H98 0.08 -1.77 15.77; H99 2.38 -2.79 14.36; H100 3.36 -1.32 14.43; H101 2.39 -1.79 15.84"}, "notes_on_the_results": {"doubts": ["In the saddle the molecule comes within 2.2 Å of its periodic image, so the values are those of a crowded layer."]}, "run_times": ["search for the step's paths with the learned potential PET-MAD and D3(BJ) (101 atoms): 6,659 s on 16 vCPUs (AMD EPYC).", "first guesses at the step's saddles with the learned potential PET-MAD and D3(BJ) (101 atoms): 432 s on 16 vCPUs (Intel Xeon).", "searches for saddles and their ends with a learned potential, and not DFT, 3 runs (101 atoms): 26 to 464 s each on one shared H100.", "turning groups about their bonds, with no energies: 3 s on 4 vCPUs (AMD EPYC).", "relaxations with a learned potential, and not DFT, 2 runs (101 atoms): 33 to 41 s each on one shared H100.", "checks of the proposed structures with the learned potential PET-MAD and D3(BJ), 2 runs (101 atoms): 27 to 133 s each on 8 vCPUs (AMD EPYC, Intel Xeon).", "r²SCAN+rVV10 relaxation in our DFT code, with the learned potential PET-MAD choosing the steps, 9 runs (64 to 101 atoms): 522 to 2,028 s each on 16 vCPUs (AMD EPYC, Intel Xeon).", "r²SCAN+rVV10 single point in our DFT code, with a search for lower electronic states, 12 runs (64 to 101 atoms): 477 to 1,766 s each on 16 vCPUs (AMD EPYC, AMD EPYC 9755, Intel Xeon, Intel Xeon 6975P-C).", "r²SCAN+rVV10 relaxation of a molecule in our DFT code, with the learned potential PET-MAD choosing the steps (37 atoms): 38 s on 16 vCPUs (AMD EPYC).", "r²SCAN+rVV10 single point of a molecule in our DFT code, with a search for lower electronic states (37 atoms): 40 s on 16 vCPUs (AMD EPYC).", "r²SCAN+rVV10 search for saddles and their ends in our DFT code, with the learned potential PET-MAD choosing the steps (101 atoms): 11,925 s on 16 vCPUs (AMD EPYC).", "search for the lowest product with the learned potential PET-MAD and D3(BJ) (101 atoms): 577 s on 16 vCPUs (Intel Xeon).", "rev-vdW-DF2 single point in our DFT code, with a search for lower electronic states, 2 runs (64 to 101 atoms): 284 to 290 s each on 16 vCPUs (AMD EPYC 9755, Intel Xeon).", "RPBE single point in our DFT code, with a search for lower electronic states, 2 runs (64 to 101 atoms): 160 to 273 s each on 16 vCPUs (Intel Xeon, Intel Xeon 6975P-C).", "rev-vdW-DF2 single point of a molecule in our DFT code, with a search for lower electronic states (37 atoms): 34 s on 16 vCPUs (AMD EPYC).", "RPBE single point of a molecule in our DFT code, with a search for lower electronic states (37 atoms): 15 s on 16 vCPUs (AMD EPYC).", "rev-vdW-DF2 single points on 3 structures in our DFT code, with a search for lower electronic states (101 atoms): 1,002 s on 16 vCPUs (AMD EPYC 9755).", "RPBE single points on 3 structures in our DFT code, with a search for lower electronic states (101 atoms): 829 s on 16 vCPUs (Intel Xeon).", "r²SCAN+rVV10 force constants by finite differences in our DFT code, 5 runs (37 to 101 atoms): 607 to 10,156 s each on 16 vCPUs (AMD EPYC, AMD EPYC 9755, Intel Xeon, Intel Xeon 6975P-C)."]}